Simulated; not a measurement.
{"formula": "Na2CdO2", "space_group": "P2_1/c", "property": "orbital make-up of the electronic states", "method": {"name": "r²SCAN, with Löwdin's projections of the states", "program": "our DFT code", "known_error": "In our tests on 61 crystals, our DFT code and VASP agreed within 0.05 eV on a centre and 1 point on a share nine times in ten, but another choice of orbitals often changes a share by 10 to 60% of itself, and typically moves a centre by 0.1 eV, or by 0.3 for an early metal's d and 0.7 for a metal's p."}, "notes": ["Our DFT code projects the states on free atoms' orbitals, made orthogonal by Löwdin's method, and our own script averages over energy, so counts and shares are approximate.", "A shell's centre is the mean energy of the middle 80% of its filled states, over all its element's atoms, and its marks are the means around their 10% and 90% points. Its count includes its share of the bonds, so a formally empty shell has one too.", "What a shell has below the lowest energy that is counted, as in the 2s bands of N, O and F, is left out, so its count can be short.", "In our tests against measurement (in arXiv:1505.05245 and arXiv:2007.11150), r²SCAN put the d states of Zn and Cd 1.6 to 3.2 eV too high.", "Energies are from the valence-band top, and states are counted down to −12 eV, or −17 for Cd 4d. A shell may have gaps between its marks, so its centre is a mean and needn't be a level. Weight in a distant band can pull a mark far out, and the centre too.", "The shares of the highest filled and the lowest empty state are means over any states that are degenerate with them. Those within 0.3 eV can differ, since a flatter band nearby can outweigh that state.", "The remaining notes are on the crystal's structure and ground state.", "The gap of an oxide of Zn, Cd, In or tetravalent Sn in r²SCAN is often half the real one."], "caution": "Some of these results are doubtful; see the notes after them.", "values": {"filled_shells": {"Cd 4d": {"electrons_per_atom": 9.9, "centre_eV": -6.73, "lower_mark_eV": -7.1, "upper_mark_eV": -5.5}, "O 2p": {"electrons_per_atom": 5.3, "centre_eV": -1.22, "lower_mark_eV": -3.6, "upper_mark_eV": -0.3}}, "shares_within_0.3_eV_of_the_valence_band_top_percent": {"O 2p": 89, "Cd 4d": 8, "the rest": 3}, "shares_within_0.3_eV_of_the_conduction_band_bottom_percent": {"O 2p": 19, "Cd 4d": 2, "the rest": 78}, "shares_of_the_highest_filled_state_percent": {"O 2p": 89, "Cd 4d": 9, "the rest": 2}, "shares_of_the_lowest_empty_state_percent": {"O 2p": 14, "Cd 4d": 2, "the rest": 83}}, "structure": {"cell": {"a": 8.243, "b": 6.346, "c": 5.791, "beta": 88.98}, "sites": [["Na", "4e", 0.0013, 0.2519, 0.0069], ["Na", "4e", 0.3521, 0.6301, 0.9589], ["Cd", "4e", 0.3411, 0.1053, 0.9003], ["O", "4e", 0.1335, 0.5167, 0.237], ["O", "4e", 0.4611, 0.1242, 0.2292]], "relaxed_in": "r²SCAN", "starting_structure": "a guess, made by putting other elements into another crystal's structure, and relaxing or resizing it with learned potentials"}, "ground_state": {"method": "r²SCAN", "program": "our DFT code", "energy_above_hull_meV_per_atom": 37, "magnetic_order": "none"}, "notes_on_the_results": {"notes": ["The rest of the states lies in shells that aren't named, such as most elements' outer s, or in no orbital, as between the atoms. At the conduction-band bottom it is so large that the named shells are a poor description. Most metals' empty p shells aren't projected on, so their neighbours' counts and shares take in part of that weight.", "The remaining notes are on the crystal's structure and ground state.", "The crystal lies 37 meV per atom above another structure of this formula, one from our own calculations in space group C2/c."]}, "run_times": {"this_property": ["Our DFT code, r²SCAN single point with density of states (20 atoms, 60 k-points, 630-point k-mesh for the density of states): 24 s on 16 vCPUs (AMD EPYC)."]}}